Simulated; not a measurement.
{"formula": "Rb4Ge(P2Se6)2", "space_group": "Pca2_1", "property": "relaxed structure and ground state", "method": {"name": "rev-vdW-DF2", "program": "VASP 6.6.1", "in_general": "The crystal is relaxed with density functional theory in VASP, a plane-wave PAW code, using rev-vdW-DF2, a nonlocal van der Waals functional, with spin. DFT starts from a learned potential's guess (PET-MAD or PET-OMat) where that lies near the starting structure, and from the starting structure too where the guess goes far. A few collinear magnetic orders are tried wherever a moment survives, and the relaxation keeps the starting symmetry unless such an order lowers it. All this is at 0 K, for perfectly ordered crystals, without zero-point energy, spin–orbit coupling or a Hubbard U. VASP gives the energies, forces and stresses, and our own optimiser moves the atoms and the cell, with the stress corrected for the finite cutoff."}, "values": {"volume_Å3_per_atom": 29.72, "density_g_per_cm3": 3.95, "formation_energy_eV_per_atom": -0.534, "band_gap_eV": 1.18, "least_direct_gap_eV": 1.18, "magnetic_order": "none"}, "structure": {"cell": {"a": 14.193, "b": 7.234, "c": 24.317}, "sites": [["Rb", "4a", 0.0248, 0.2063, 0], ["Rb", "4a", 0.1191, 0.3184, 0.4008], ["Rb", "4a", 0.1575, 0.6956, 0.1312], ["Rb", "4a", 0.1863, 0.6784, 0.7747], ["Ge", "4a", 0.088, 0.1448, 0.694], ["P", "4a", 0.0427, 0.7577, 0.3076], ["P", "4a", 0.1042, 0.1865, 0.8438], ["P", "4a", 0.1129, 0.3647, 0.5628], ["P", "4a", 0.2174, 0.1269, 0.5752], ["Se", "4a", 0.0129, 0.7272, 0.0198], ["Se", "4a", 0.0506, 0.9788, 0.2381], ["Se", "4a", 0.053, 0.4854, 0.2692], ["Se", "4a", 0.073, 0.4491, 0.6528], ["Se", "4a", 0.1001, 0.9207, 0.884], ["Se", "4a", 0.1203, 0.9165, 0.6245], ["Se", "4a", 0.1402, 0.4284, 0.892], ["Se", "4a", 0.1442, 0.823, 0.3707], ["Se", "4a", 0.1684, 0.2113, 0.1294], ["Se", "4a", 0.1911, 0.594, 0.5264], ["Se", "4a", 0.2045, 0.1813, 0.7657], ["Se", "4a", 0.252, 0.0173, 0.4952]], "relaxed_in": "rev-vdW-DF2", "starting_structure": "a measured one from the Crystallography Open Database", "before_relaxation": {"space_group": "Pca2_1", "cell": {"a": 14.188, "b": 7.357, "c": 24.291}, "sites": [["Rb", "4a", 0.0294, 0.2111, 0], ["Rb", "4a", 0.1237, 0.3074, 0.3995], ["Rb", "4a", 0.1662, 0.6952, 0.1264], ["Rb", "4a", 0.1766, 0.6883, 0.7736], ["Ge", "4a", 0.08, 0.1574, 0.6939], ["P", "4a", 0.0488, 0.7488, 0.3057], ["P", "4a", 0.096, 0.1982, 0.841], ["P", "4a", 0.108, 0.3542, 0.5614], ["P", "4a", 0.2109, 0.1284, 0.5774], ["Se", "4a", 0.0144, 0.7388, 0.0187], ["Se", "4a", 0.0558, 0.9624, 0.2372], ["Se", "4a", 0.0603, 0.4869, 0.2678], ["Se", "4a", 0.0669, 0.4436, 0.649], ["Se", "4a", 0.0948, 0.941, 0.881], ["Se", "4a", 0.1139, 0.9334, 0.6271], ["Se", "4a", 0.1322, 0.4314, 0.8887], ["Se", "4a", 0.1488, 0.8162, 0.3677], ["Se", "4a", 0.1784, 0.2152, 0.1311], ["Se", "4a", 0.1843, 0.5721, 0.5247], ["Se", "4a", 0.1934, 0.1947, 0.7644], ["Se", "4a", 0.2451, 0.0124, 0.5003]]}}, "measured": ["The calculation began from the structure of COD 4119042 (Morris et al., Journal of the American Chemical Society, 2012, doi:10.1021/ja309386e)."], "notes_on_the_results": {"notes": ["Relaxed Rb₄Ge(P₂Se₆)₂: space group Pca2_1, 84 atoms in the primitive cell, 29.72 Å³ per atom, 3.95 g/cm³", "Neighbours: Rb1 has 10 Se at 3.45 to 4.25 Å [1 more Se at 4.68 Å]. Rb2 has 10 Se at 3.46 to 4.25 Å [1 more Se at 4.76 Å]. Rb3 has 8 Se at 3.41 to 3.97 Å and 1 Ge at 3.98 Å [2 more Se at 4.24 to 4.25 Å]. Rb4 has 10 Se at 3.41 to 4.27 Å, 1 Rb at 4.14 Å and 1 Ge at 4.14 Å [1 more Se at 4.41 Å]. Ge has 4 Se (2 at 2.41, 1 at 2.42 and 1 at 2.43 Å) [GeSe₄ tetrahedron, angles 102 to 117°]. P1, P2, P3 and P4 have 3 Se at 2.16 to 2.38 Å and 1 P at 2.29 to 2.30 Å. Se1 and Se8 have 1 P at 2.16 to 2.17 Å and 4 Rb at 3.41 to 3.96 Å. Se2 has 1 P at 2.33 Å, 1 Ge at 2.41 Å (P–Se–Ge 92°) and 2 Rb at 3.64 and 4.27 Å. Se3 has 1 P at 2.18 Å and 4 Rb at 3.55 to 3.97 Å. Se4 has 1 P at 2.34 Å, 1 Ge at 2.43 Å (P–Se–Ge 97°) and 2 Rb at 3.47 and 3.76 Å. Se5, Se9 and Se10 have 1 P at 2.16 to 2.18 Å and 3 Rb at 3.41 to 3.79 Å. Se6 has 1 P at 2.38 Å, 1 Ge at 2.41 Å (P–Se–Ge 91°) and 3 Rb (1 at 3.54, 1 at 3.77 and 1 at 4.15 Å). Se7 has 1 P at 2.17 Å and 4 Rb (3 at 3.44 to 3.51 and 1 at 4.12 Å). Se11 has 1 P at 2.37 Å, 1 Ge at 2.42 Å (P–Se–Ge 100°) and 3 Rb (1 at 3.61, 1 at 3.65 and 1 at 4.25 Å). Se12 has 1 P at 2.16 Å and 4 Rb (2 at 3.45 to 3.68 and 2 at 4.24 to 4.25 Å). The shortest Rb–P distance is 3.84 Å.", "DFT ends in this structure both from the starting structure and from a learned potential's guess.", "Formation energy: −0.534 eV per atom, from bcc Rb (space group Im-3m), Ge (space group Fd-3m), black P (space group Cmce; measured enthalpies usually start from red P or else from white P, which lies higher) and trigonal Se (space group P3_121).", "Magnetism: no moments survive from a start with parallel spins.", "Band gap (rev-vdW-DF2): 1.18 eV, direct, at a point near k = (0, 0.1, 0). Here k is in the reciprocal axes of the conventional cell."]}, "run_times": {"this_calculation": ["The learned potential PET-MAD, first guess at the structure, which DFT may not use (84 atoms): 20 s on 4 vCPUs (AMD EPYC).", "VASP, rev-vdW-DF2 single point, 3 runs (84 atoms): from 23 min to 1.9 h (both of those: 4 k-points, spin-polarised, light settings) on 32 vCPUs, summing to 3.0 h.", "The learned potential PET-OMat, finite-difference Hessian to precondition DFT's relaxation, 2 runs (84 atoms): 24 to 25 s each on 4 vCPUs.", "VASP, rev-vdW-DF2 relaxation, 2 runs (84 atoms, 4 k-points): 1.9 h (5 steps) and 3.4 h (9 steps) on 32 vCPUs.", "VASP, rev-vdW-DF2 single point with band energies (84 atoms, 6 k-points, bands at 70 k-points): 4.8 h on 32 vCPUs (AMD EPYC).", "Together these used 417 vCPU-hours."]}}